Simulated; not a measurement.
{"formula": "CeRu4Sb12", "space_group": "Im-3", "property": "relaxed structure and ground state", "method": {"name": "PBE0", "program": "dft", "in_general": "The crystal is relaxed with density functional theory in a plane-wave PAW code, using PBE0, a hybrid functional with a quarter of exact exchange, with spin. DFT starts from a learned potential's guess (PET-MAD or PET-OMat) where that lies near the starting structure, and from the starting structure too where the guess goes far. A few collinear magnetic orders are tried wherever a moment survives, and the relaxation keeps the starting symmetry unless such an order lowers it. All this is at 0 K, for perfectly ordered crystals, without zero-point energy, spin–orbit coupling, a Hubbard U or long-range dispersion forces. Here r²SCAN relaxes each crystal first and searches its magnetic orders. PBE0 then relaxes it again on a coarser k-mesh, and its energy is corrected to the usual mesh by the change that r²SCAN shows between the two. In HSE06, where we tested it, that leaves an error of about 2 meV per atom in an insulator, and up to 20 in a metal. Where both functionals give a crystal no moments and a gap of over 0.15 eV, and r²SCAN shows that the coarser mesh displaces its structure, that is corrected in the same way.", "caveats": ["Elemental Ce has several states of the f electrons in PBE0, and we haven't checked that the lowest is found. So a formation energy is less sure than usual."]}, "notes": ["Ce's 4f electrons are in the valence. Functionals often place such levels poorly, and we haven't tested PBE0 on them.", "PBE0 began from r²SCAN's result, and ran on a coarser k-mesh. Its energy is corrected to the usual mesh by the change that r²SCAN shows between the two, which in a metal leaves it uncertain by 5 to 20 meV per atom.", "Elemental Ce has several states of the f electrons in PBE0, and we haven't checked that the lowest is found. So a formation energy is less sure than usual."], "caution": "Some of these results are doubtful; see the notes after them.", "values": {"volume_Å3_per_atom": 23.39, "density_g_per_cm3": 8.37, "formation_energy_eV_per_atom": -0.522, "band_gap_eV": 0.0, "magnetic_order": "ferrimagnetic", "net_spin_moment_μB_per_formula_unit": 0.25, "largest_atomic_spin_moment_μB": 1.03}, "structure": {"cell": {"a": 9.265}, "sites": [["Ce", "2a", 0, 0, 0], ["Ru", "8c", 0.25, 0.25, 0.25], ["Sb", "24g", 0, 0.1579, 0.3417]], "relaxed_in": "PBE0", "starting_structure": "a calculated one from the Materials Project", "before_relaxation": {"space_group": "Im-3", "cell": {"a": 9.377}, "sites": [["Ce", "2a", 0, 0, 0], ["Ru", "8c", 0.25, 0.25, 0.25], ["Sb", "24g", 0, 0.158, 0.3383]]}}, "notes_on_the_results": {"notes": ["Relaxed CeRu₄Sb₁₂: space group Im-3, 17 atoms in the primitive cell, 23.39 Å³ per atom, 8.37 g/cm³", "Neighbours: Ce has 12 Sb at 3.49 Å [distorted icosahedron]. Ru has 6 Sb at 2.61 Å [octahedron, angles 84 to 96°]. Sb has 2 Ru at 2.61 Å (125° apart), 2 Sb at 2.93 Å and 1 Ce at 3.49 Å.", "Formation energy: −0.522 eV per atom, from double hcp Ce (space group P6_3/mmc, ferromagnetic in the lowest state that our search found in PBE0; PBE0 puts this form 16 meV per atom lower than fcc Ce), hcp Ru (space group P6_3/mmc) and rhombohedral Sb (space group R-3m).", "Magnetism: undecided, since PBE0 can't rank its best parallel and opposed orders. The results here are for the one that is ferrimagnetic, with a net moment of 0.25 μB per formula unit (μ₀M = 0.007 T). Spins are opposed in all of the Ce–Ce pairs at 8.02 Å and in none at 9.26 Å. The moments within atomic spheres, whose radii are about 0.4 of each atom's shortest bond and so grow with it, are Ce ±1.02 μB. r²SCAN searched the magnetic orders from four collinear starts, and its best with opposed spins was then relaxed in PBE0, as were parallel spins. In PBE0 it lies 34 meV per Ce below them, give or take 850 on these k-meshes, which is too little to rank them. The order that can't be ranked against this one has a net moment. In r²SCAN itself, the best order with opposed spins lies 11.5 meV per Ce below parallel spins.", "This state shifts atoms by up to 0.01 Å, which is averaged out in the structure above.", "r²SCAN had relaxed the crystal to 23.87 Å³ per atom.", "Band gap (PBE0): none, so it is a metal."]}, "run_times": {"this_calculation": ["r²SCAN single point, 5 runs (17 atoms): from 35 s (5×5×5 k-mesh, light settings) to 4.6 min (3×3×3 k-mesh, spin-polarised) on 4 vCPUs, summing to 11 min.", "r²SCAN single point, 7 runs (spin-polarised): from 44 s (34 atoms, 54 k-points, light settings) to 13 min (34 atoms, 4 k-points) on 16 vCPUs, summing to 36 min.", "r²SCAN single point (34 atoms, 108 k-points, spin-polarised): 19 min on 32 vCPUs (AMD EPYC).", "r²SCAN relaxation (17 atoms, 5×5×5 k-mesh, spin-polarised, 5 steps): 3.0 min on 16 vCPUs (Intel Xeon).", "PBE0 single point, with its SCF unconverged (34 atoms, 4 k-points, spin-polarised): 3.2 min on 32 vCPUs (AMD EPYC).", "PBE0 single point, 2 runs (34 atoms, 4 k-points, spin-polarised): 11 to 14 min each on 32 vCPUs (AMD EPYC).", "PBE0 single point, 2 runs (17 atoms, 2×2×2 k-mesh, spin-polarised): 4.0 to 6.8 min each on 16 vCPUs (Intel Xeon).", "PBEsol+U single point, 4 runs (spin-polarised): from 14 s to 81 s (both of those: 17 atoms, 2×2×2 k-mesh) on 4 vCPUs (AMD EPYC), summing to 3.4 min.", "PBEsol+U single point (34 atoms, 4 k-points, spin-polarised): 61 s on 16 vCPUs (Intel Xeon).", "PBEsol+U search for the lowest filling of the orbitals (34 atoms, 4 k-points, spin-polarised, light settings): 2.8 min on 16 vCPUs (AMD EPYC).", "PBEsol+U search for the lowest filling of the orbitals (17 atoms, 2×2×2 k-mesh, spin-polarised, light settings): 1.7 min on 4 vCPUs (AMD EPYC).", "PBE0 relaxation (17 atoms, 2×2×2 k-mesh, spin-polarised, 5 steps): 17 min on 16 vCPUs (Intel Xeon).", "PBE0 relaxation (34 atoms, 4 k-points, spin-polarised, 5 steps): 20 min on 32 vCPUs (AMD EPYC).", "r²SCAN single point, with its SCF unconverged (34 atoms, 108 k-points, spin-polarised): 16 min on 16 vCPUs (AMD EPYC).", "r²SCAN single point, with its SCF unconverged (34 atoms, 4 k-points, spin-polarised): 6.5 min on 4 vCPUs (AMD EPYC).", "Together these used 60 vCPU-hours."]}}